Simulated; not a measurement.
{"formula": "K2LiMn(CO3)(PO4)", "space_group": "P2_1/m", "property": "magnetic ground state among collinear orders", "method": {"name": "r²SCAN+U (U = 1.7 eV on Mn)", "program": "dft", "known_error": "On oxides and halides with a U in our tests, it told rightly whether a magnet has a net moment or is an antiferromagnet in 158 of 184, missed measured ordered moments by 0.3 μB on average, and gave an order to 10 of 11 that really have none. Its competing phases and elements may have used any of our builds. Put on one zero, their energies agreed within 0.13 meV per atom in nine of ten, but about one magnetic run in fifty ended in another state."}, "notes": ["The moments are spins alone, and a site's is that within a sphere whose radius is about 0.4 of its atom's shortest bond.", "In our tests on oxides of divalent Mn or Ni, the gap in r²SCAN with a U was mostly too narrow, by up to 1.8 eV."], "caution": "Some of these results are doubtful; see the notes after them.", "structure": {"cell": {"a": 5.26, "b": 6.952, "c": 9.921, "beta": 91.9}, "sites": [["K", "4f", 0.2494, 0.0162, 0.239], ["Li", "2e", 0.8112, 0.25, 0.5041], ["Mn", "2e", 0.2672, 0.25, 0.8744], ["C", "2e", 0.2556, 0.25, 0.568], ["P", "2e", 0.7864, 0.25, 0.0776], ["O", "2e", 0.0747, 0.25, 0.0483], ["O", "2e", 0.098, 0.25, 0.6662], ["O", "2e", 0.1571, 0.25, 0.4474], ["O", "2e", 0.4967, 0.25, 0.5911], ["O", "2e", 0.6416, 0.25, 0.9395], ["O", "4f", 0.2729, 0.5683, 0.8399]], "relaxed_in": "r²SCAN+U (U = 1.7 eV on Mn)", "starting_structure": "a calculated one from the Materials Project"}, "values": {"magnetic_order": "antiferromagnetic", "kind_of_order_is_decided_in_this_method": true, "net_moment_μB_per_formula_unit": 0.0, "site_moments_μB": {"Mn": [4.11, -4.11]}, "list_of_orders": [{"order": "the ground state's order (spins opposed in half of the Mn–Mn pairs at 4.89 Å, half at 5.16 Å, all at 5.26 Å and half at 8.59 Å)", "energy_meV_per_magnetic_atom": -2.2}, {"order": "spins opposed in none of the Mn–Mn pairs at 4.89 Å, all at 5.16 Å, all at 5.26 Å and all at 8.59 Å", "energy_meV_per_magnetic_atom": -1.9}, {"order": "spins opposed in none of the Mn–Mn pairs at 4.89 Å, all at 5.16 Å, all at 5.26 Å and none at 8.59 Å", "energy_meV_per_magnetic_atom": -1.9}, {"order": "spins opposed in half of the Mn–Mn pairs at 4.89 Å, half at 5.16 Å, none at 5.26 Å and half at 8.59 Å", "energy_meV_per_magnetic_atom": -1.5}, {"order": "spins opposed in all of the Mn–Mn pairs at 4.89 Å, all at 5.16 Å, none at 5.26 Å and all at 8.59 Å", "energy_meV_per_magnetic_atom": -1.3}, {"order": "parallel spins", "energy_meV_per_magnetic_atom": 0}]}, "ground_state": {"method": "r²SCAN+U", "program": "dft", "energy_above_hull_meV_per_atom": 72}, "notes_on_the_results": {"notes": ["By their coarse meshes of k-points, the list's energies can be several meV off.", "Spins are opposed in half of the Mn–Mn pairs at 4.89 Å and in half at 5.16 Å. The spins form alternating (110) layers, 4.2 Å apart.", "This is the lowest state found from ten collinear starts. The list's distances and energies, per Mn, are from rougher runs with fewer k-points, on the structure relaxed from parallel spins. With the full k-points, and relaxed only where that promised a gain, this state lies 2.2 meV per Mn below parallel spins. Relaxing this order promised next to no gain, so its structure is the one to which the parallel start relaxed. The list leaves out further states, from −1.3 up."]}}